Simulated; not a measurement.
{"formula": "CaVAsO6", "space_group": "P-31c", "property": "spin–orbit splittings at the band edges", "method": {"name": "r²SCAN with spin–orbit coupling", "program": "dft", "known_error": "In our tests on 11 semiconductors with no atom heavier than tellurium, r²SCAN's split-off energies were typically 5% under the measured ones (in Carrier and Wei, arXiv:cond-mat/0403409), while its gaps are usually too narrow, and its spin splittings have had only one test against measurement (Sakano et al., arXiv:1205.3005)."}, "notes": ["The bands, and so the gap, were made self-consistent with spin–orbit coupling, with no atom moved.", "The crystal has an inversion, which with time reversal keeps every level twofold, so no band's spins are split.", "Coordinates of k are in the reciprocal axes of the conventional cell.", "The remaining notes are on the crystal's structure and ground state.", "The gap in r²SCAN is typically 20 to 30% too narrow, by our tests."], "values": {"r²SCAN_gap_without_the_coupling_eV": 1.97, "r²SCAN_gap_with_the_coupling_eV": 1.97, "valence_top_at": "near k = (0.37, 0, 0)", "conduction_bottom_at": "Γ", "valence_spin_splitting_meV": 0, "valence_spin_splitting_coefficient_α_eV_Å": 0, "conduction_spin_splitting_meV": 0, "conduction_spin_splitting_coefficient_α_eV_Å": 0}, "structure": {"cell": {"a": 4.913, "c": 10.053}, "sites": [["Ca", "2b", 0, 0, 0], ["V", "2c", "1/3", "2/3", 0.25], ["As", "2d", "2/3", "1/3", 0.25], ["O", "12i", 0.0067, 0.383, 0.6476]], "relaxed_in": "r²SCAN", "starting_structure": "a calculated one from the Alexandria database"}, "ground_state": {"method": "r²SCAN", "program": "dft", "energy_above_hull_meV_per_atom": 62, "magnetic_order": "none"}, "notes_on_the_results": {"notes": ["Without the coupling, neither edge is a threefold level that lies clear of the other bands, so no split-off energy is given."]}, "run_times": {"this_property": ["r²SCAN+SOC single point with band energies (18 atoms, 48 k-points, with a search for the band edges over many further k-points): 12 s on 16 vCPUs (AMD EPYC)."]}}